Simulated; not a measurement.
{"formula": "Ag3BSe4", "space_group": "Pmn2_1", "property": "plasma frequency and Fermi velocity", "method": {"name": "r²SCAN", "program": "The DFT code and BoltzTraP2 26.3.1", "known_error": "In our tests on 28 metals, its plasma frequencies missed the measured ones by 13% in the median and were mostly too high, most of all in the magnets Fe and FeSn, at 1.7 and 2.6 times the measured."}, "notes": ["BoltzTraP2 interpolated the bands from 112 irreducible k-points. The sums over the Fermi surface are at 300 K, without spin–orbit coupling. The plasma frequency is Drude's, unscreened. All electrons are taken to have one mean free path λ, which isn't calculated. Correlations that make electrons heavier are left out."], "caution": "The crystal's structure or ground state is in some doubt; see the notes after the results.", "values": {"plasma_frequency_eV": 2.63, "rms_fermi_velocity_1e5_m_per_s": 2.85, "resistivity_times_mean_free_path_1e-16_ohm_m2": 21.1, "lowest_plasma_frequency_eV": 2.04, "highest_plasma_frequency_eV": 3.46, "resistivity_times_mean_free_path_along_best_axis_1e-16_ohm_m2": 12.6, "resistivity_times_mean_free_path_along_worst_axis_1e-16_ohm_m2": 33.1}, "structure": {"cell": {"a": 7.643, "b": 6.665, "c": 6.967}, "sites": [["Ag", "2a", 0, 0.1007, 0], ["Ag", "4b", 0.2326, 0.6883, 0.0083], ["B", "2a", 0, 0.8197, 0.4682], ["Se", "2a", 0, 0.1097, 0.3718], ["Se", "2a", 0, 0.8034, 0.7618], ["Se", "4b", 0.2261, 0.6826, 0.3768]], "relaxed_in": "r²SCAN", "starting_structure": "a calculated one from the Alexandria database"}, "ground_state": {"method": "r²SCAN", "program": "dft", "energy_above_hull_meV_per_atom": 86, "magnetic_order": "none"}, "notes_on_the_results": {"notes": ["The plasma frequency is 3.46 eV along c, 2.16 along b and 2.04 along a, with a root mean square of 2.63. On their own k-mesh, these sums have 0.72 states per eV and atom at the Fermi level.", "The resistivity times λ is 12.6 × 10⁻¹⁶ Ω m² along c, 30.5 along b and 33.1 along a, with a harmonic mean of 21.1.", "The remaining notes are on the crystal's structure and ground state.", "Started from a learned potential's guess instead, DFT relaxes the crystal into another form, with space group Pmn2_1 and 21.83 Å³ per atom, which is 4 meV per atom lower."]}, "run_times": {"this_property": ["r²SCAN single point with band energies, 3 runs (16 atoms, 128 k-points): from 17 s (bands at 45 k-points) to 79 s (bands at 320 k-points) on 16 vCPUs (AMD EPYC), summing to 2.1 min.", "BoltzTraP2, band interpolation and Boltzmann transport, 2 runs (16 atoms, 6 bands): 2 s (45 irreducible k-points) and 3 s (112 irreducible k-points) on 4 vCPUs (AMD EPYC).", "Together these used 34 vCPU-minutes."]}}